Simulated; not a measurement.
{"formula": "Ca2MnNbO6", "space_group": "P2_1/c", "property": "surface energy and work function", "of": {"face": "(0 1 0)", "termination": "2 O, with Ca at 0.86 Å beneath it as cut"}, "method": {"name": "r²SCAN on a slab", "program": "dft", "known_error": "In our r²SCAN tests on four faces of Fe and Ni, work functions were 0.25 to 1.0 eV too low, and Fe's mean surface energy matched measurement; other magnets' are untested."}, "notes": ["The slab was started in the crystal's magnetic order, and no other was tried at the face.", "The surface stress is rough: in our test on one face of a metal, it went from 0.8 to 1.9 N/m with the mesh and the thickness.", "The moments are sizes, for each element's outermost atoms, however deep those lie. Each is within a sphere whose radius is about 0.4 of its atom's shortest bond, so a change in that bond at the face changes the value by that alone.", "The cut breaks 14.5 Ca–O (2.44 to 2.61 Å), 4.8 Mn–O (2.08 Å) and 4.8 Nb–O (1.98 Å) bonds per nm², for the two new faces together.", "The slab's atoms weren't shaken in DFT, so any distortion that orders the orbitals at the face may have been missed. In our tests with a U on six faces whose ions have a choice of orbitals, shaking lowered two surface energies, by 12 and 23%.", "The slab is bare and stoichiometric. A learned potential (PET-OMat) chose its cut and starting positions, from which r²SCAN relaxed it, with its middle held. A reconstruction may have been missed, and no other thickness was tried.", "The remaining notes are on the crystal's structure and ground state.", "Without a U, r²SCAN can turn an insulating oxide or halide with moments into a metal.", "r²SCAN can give a metal moments that are too large, or that the real one lacks, and can choose the wrong order."], "caution": "Some of these results are doubtful; see the notes after them.", "values": {"surface_energy_J_per_m2": 1.12, "work_function_eV": null, "tensile_surface_stress_averaged_over_directions_N_per_m": 0.1, "outer_atoms_move_out_from_slab_middle_A": {"O": {"least": -0.32, "greatest": -0.18}}, "moment_within_spheres_of_topmost_atoms_μB": {"Mn": 3.0}, "their_moment_within_spheres_in_the_crystal_μB": {"Mn": 3.21}}, "structure": {"cell": {"a": 5.472, "b": 5.63, "c": 9.284, "beta": 125.71}, "sites": [["Ca", "4e", 0.2595, 0.0513, 0.7499], ["Mn", "2a", 0, 0, 0], ["Nb", "2d", 0.5, 0, 0.5], ["O", "4e", 0.1559, 0.0265, 0.2424], ["O", "4e", 0.2539, 0.6966, 0.0457], ["O", "4e", 0.3498, 0.2102, 0.0458]], "relaxed_in": "r²SCAN", "starting_structure": "a calculated one from the Alexandria database", "slab": {"atoms": 80, "thickness_A": 11.3, "surface_cell": {"a": 7.54, "b": 10.94, "gamma": 90.4}}}, "ground_state": {"method": "r²SCAN", "program": "dft", "energy_above_hull_meV_per_atom": 9, "magnetic_order": "antiferromagnetic"}, "notes_on_the_results": {"notes": ["The crystal has next to no gap, but the slab has one of 0.86 eV, and its Fermi level is taken at the middle of that. So its levels are unreliable, and aren't given as values.", "In r²SCAN+U (U = 1.7 eV on Mn) the crystal has a gap of 0.38 eV. Here it's relaxed and cut without the U, which our slabs keep only for closed shells, or for magnets with a clear gap. The slab's d or f electrons may still have settled in other orbitals than the crystal's, which isn't checked directly."]}, "run_times": {"this_property": ["The learned potential PET-OMat, first guess at the structure, which DFT may not use (40 atoms): 10 s on 4 vCPUs (AMD EPYC).", "The learned potential PET-OMat, screening and relaxations of candidate slabs, 4 runs: from 94 s (at most 96 atoms, 1 face) to 15 min (at most 166 atoms, 8 faces) on 16 vCPUs (Intel Xeon), summing to 24 min.", "r²SCAN relaxation in a fixed cell, 3 runs (80 atoms, spin-polarised, cell with vacuum): from 5.1 min (20 k-points, 7 steps) to 7.0 min (20 k-points, 6 steps) on 16 vCPUs (AMD EPYC), summing to 19 min.", "r²SCAN single point, 6 runs (spin-polarised): from 3.3 min (40 atoms, 441 k-points) to 5.5 min (80 atoms, 40 k-points, cell with vacuum) on 16 vCPUs (AMD EPYC), summing to 27 min.", "r²SCAN single point with band energies, 2 runs (80 atoms, 40 k-points, bands at 17 k-points, spin-polarised, cell with vacuum): 6.3 to 8.0 min each on 16 vCPUs (AMD EPYC).", "Together these used 22 vCPU-hours.", "These runs were for 3 cuts of its faces together."]}}